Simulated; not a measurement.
{"formula": "YCuAl3", "space_group": "Pnma", "property": "electric field gradients and quadrupole couplings", "method": {"name": "r²SCAN", "program": "dft", "known_error": "In our tests on 74 crystals, 83 quadrupole couplings of various elements lay typically 10% from the measured ones, and within 25% four times in five, though small ones can be far off."}, "notes": ["The gradients are for atoms at rest. Vzz is the tensor's principal value of largest size. A coupling is the size of eQVzz/h, for the isotope's tabulated quadrupole moment Q (Stone, IAEA, INDC(NDS)-0833, 2021). A site's number counts its element's sites in the structure's order."], "caution": "Some of these results are doubtful; see the notes after them.", "structure": {"cell": {"a": 8.25, "b": 4.04, "c": 10.68}, "sites": [["Y", "4c", 0.1792, 0.25, 0.0026], ["Cu", "4c", 0.1101, 0.25, 0.3614], ["Al", "4c", 0.0604, 0.25, 0.5893], ["Al", "4c", 0.3579, 0.25, 0.7173], ["Al", "4c", 0.388, 0.25, 0.2844]], "relaxed_in": "r²SCAN", "starting_structure": "a calculated one from the Alexandria database"}, "values": {"sites": {"Y": {"Vzz_1e21_V_per_m2": 3.83, "asymmetry": 0.88}, "Cu": {"Vzz_1e21_V_per_m2": 1.84, "asymmetry": 0.33, "Vzz_axis": "at 88° to its shortest bond (to Al)", "isotope": "63Cu", "quadrupole_coupling_size_MHz": 9.77, "highest_NQR_line_MHz": 4.98}, "Al1": {"Vzz_1e21_V_per_m2": -1.85, "asymmetry": 0.81, "isotope": "27Al", "quadrupole_coupling_size_MHz": 6.56, "highest_NQR_line_MHz": 1.79}, "Al2": {"Vzz_1e21_V_per_m2": -1.66, "asymmetry": 0.79, "isotope": "27Al", "quadrupole_coupling_size_MHz": 5.88, "highest_NQR_line_MHz": 1.61}, "Al3": {"Vzz_1e21_V_per_m2": -2.47, "asymmetry": 0.68, "isotope": "27Al", "quadrupole_coupling_size_MHz": 8.76, "highest_NQR_line_MHz": 2.44}}}, "ground_state": {"method": "r²SCAN", "program": "dft", "energy_above_hull_meV_per_atom": 29, "magnetic_order": "none"}, "notes_on_the_results": {"notes": ["By Löwdin's projections, Cu's d orbitals hold 9.68 electrons, and dxy + dx²−y² − (dxz + dyz)/2 − dz² is 0.00, with z along the axis of Vzz. These counts move charge from anions to cations, so they compare only between sites with like neighbours, and to about 0.03 electron. A positive imbalance makes Vzz more positive, but uneven p orbitals, which aren't counted, often outweigh it.", "At Y, Al1, Al2 and Al3, a coarser mesh of k-points may change the gradient by up to a quarter, or by 0.04 × 10²¹ V/m² where it is small.", "Where the asymmetry is near 1, Vzz's sign and axis say little.", "The remaining notes are on the crystal's structure and ground state.", "The crystal lies 29 meV per atom above another structure of this formula, one built by analogy with a form of HoCuAl₃, in space group I4mm."]}, "run_times": {"this_property": ["r²SCAN single point with electric field gradients, 2 runs (20 atoms): 8 s (264 k-points) and 22 s (520 k-points) on 16 vCPUs.", "r²SCAN single point (20 atoms, 264 k-points): 12 s on 16 vCPUs (AMD EPYC).", "Together these used 11 vCPU-minutes."]}}